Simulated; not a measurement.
{"formula": "NaAlBr4", "space_group": "Pnma", "property": "band gap", "method": {"name": "HSE06, without phonons or spin–orbit coupling, but for the values that name the coupling", "program": "dft"}, "structure": {"cell": {"a": 13.685, "b": 7.378, "c": 7.338}, "sites": [["Na", "4c", 0.1535, 0.25, 0.0488], ["Al", "4c", 0.3993, 0.25, 0.298], ["Br", "4c", 0.0361, 0.25, 0.3818], ["Br", "4c", 0.4466, 0.25, 0.6007], ["Br", "8d", 0.1991, 0.5014, 0.7348]], "relaxed_in": "r²SCAN+rVV10", "starting_structure": "a calculated one from the Materials Project"}, "values": {"band_gap_eV": 5.51, "gap_type": "direct", "valence_top_at": "Γ", "conduction_bottom_at": "Γ", "least_direct_gap_eV": 5.51, "band_gap_with_spin_orbit_eV": 5.46}, "ground_state": {"method": "r²SCAN+rVV10", "program": "dft", "energy_above_hull_meV_per_atom": 0, "band_gap_eV": 4.89, "magnetic_order": "none"}, "notes_on_the_results": {"notes": ["The gap with spin–orbit coupling is HSE06's, less the 0.05 eV that the coupling takes from the gap in r²SCAN on this structure."], "on_the_method": {"known_error": "In our tests on ten ionic halides to which it gave 4 to 6 eV, HSE06 was 1.1 to 2.6 eV narrower than the measured band gap."}}, "run_times": {"this_property": ["HSE06 single point with band energies (24 atoms, 8 k-points, bands at 4 k-points): 24 s on 32 vCPUs (Intel Xeon).", "r²SCAN single point (24 atoms, 18 k-points): 27 s on 4 vCPUs (Intel Xeon).", "r²SCAN single point (24 atoms, 75 k-points): 14 s on 16 vCPUs (Intel Xeon).", "r²SCAN single point with band energies (24 atoms, 18 k-points, bands at 22 k-points): 11 s on 16 vCPUs (Intel Xeon).", "r²SCAN single point with band energies (24 atoms, 18 k-points, bands at 4 k-points): 47 s on 4 vCPUs (Intel Xeon).", "r²SCAN+SOC single point with band energies (24 atoms, 18 k-points, with a search for the band edges over many further k-points): 32 s on 16 vCPUs (Intel Xeon).", "Together these used 33 vCPU-minutes.", "Of these, the runs added for a study of the band edges with spin–orbit coupling (methods run: r²SCAN, r²SCAN+SOC) used 20 vCPU-minutes.", "A calculation may also rest on runs that weren't added for it."]}}